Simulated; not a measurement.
{"formula": "Al2(HPO3)3·4H2O", "space_group": "P2_1", "property": "relaxed structure and formation energy", "method": {"name": "r²SCAN", "program": "dft", "known_error": "On oxides and halides in our tests, it missed measured formation enthalpies by 0.07 eV per atom and volumes by 1% on average. Its competing phases and elements may have used any of our builds. Put on one zero, their energies agreed within 0.13 meV per atom in nine of ten, but about one magnetic run in fifty ended in another state."}, "notes": ["The hull is built from a list of measured and predicted phases of these elements, in the same method. Most of those were relaxed by a learned potential and then loosely by DFT, which in a few left the potential's cell as it was.", "The formation energy leaves out zero-point energy, which matters with so much hydrogen.", "A label such as Al1 counts that element's sites, in the structure's order.", "The formation energy is relative to fcc Al, H₂ molecules, black P (measured enthalpies usually start from red P or else from white P, which lies higher) and O₂ molecules.", "Our list of phases has no other structure of this formula, so none was compared.", "The gap in r²SCAN is typically 20 to 30% too narrow, by our tests."], "values": {"formation_energy_eV_per_atom": -1.746, "energy_above_hull_meV_per_atom": 2, "cohesive_energy_eV_per_atom": 4.5, "band_gap_eV": 6.65, "gap_is_direct": false, "least_direct_gap_eV": 6.67, "density_g_per_cm3": 2.14, "volume_Å3_per_atom": 9.77, "magnetic_order": "none", "dimensions_of_bonding": 3, "is_polar": true, "nearest_neighbours_Å": {"H–O": 0.97, "H–P": 1.39, "P–O": 1.52, "Al–O": 1.84}, "neighbours": {"Al1 and Al2": "6 O at 1.84 to 2.01 Å [AlO₆ octahedron, angles 85 to 96°]", "H1, H2, H3, H4, H5, H6, H7 and H8": "1 O at 0.97 to 0.99 Å, facing 1 O at 1.78 to 1.99 Å (O–H···O 142 to 177°)", "H9, H10 and H11": "1 P at 1.39 to 1.40 Å", "P1, P2 and P3": "1 H at 1.39 to 1.40 Å and 3 O at 1.52 to 1.53 Å", "O1, O2, O6, O7, O8, O9, O11, O12 and O13": "1 P at 1.52 to 1.53 Å and 1 Al at 1.84 to 1.89 Å (P–O–Al 134 to 147°)", "O3, O5 and O10": "2 H at 0.97 to 0.99 Å (107 to 111° apart) and 1 Al at 1.95 to 2.01 Å", "O4": "2 H at 0.98 Å (104° apart)"}, "lowest_mixture_of_other_formulas": [{"formula": "Al(HPO4)(H2PO4)·4H2O", "space_group": "P2_1", "share_of_atoms": 0.399, "formation_energy_eV_per_atom": -1.654, "structure_is_by_analogy": true}, {"formula": "Al2(HPO3)3", "space_group": "P6_3/m", "share_of_atoms": 0.326, "formation_energy_eV_per_atom": -2.233, "structure_is_from": "the Materials Project"}, {"formula": "AlPO4·2H2O", "space_group": "P2_1/c", "share_of_atoms": 0.184, "formation_energy_eV_per_atom": -1.968, "structure_is_from": "the Materials Project"}, {"formula": "H2", "share_of_atoms": 0.092}], "energy_above_that_mixture_meV_per_atom": 2}, "structure": {"cell": {"a": 7.564, "b": 9.917, "c": 8.1, "beta": 111.15}, "sites": [["Al", "2a", 0.0635, 0, 0.0234], ["Al", "2a", 0.4116, 0.7737, 0.6246], ["H", "2a", 0.0459, 0.738, 0.457], ["H", "2a", 0.1058, 0.1594, 0.3674], ["H", "2a", 0.1285, 0.8251, 0.336], ["H", "2a", 0.1614, 0.5932, 0.2923], ["H", "2a", 0.241, 0.4538, 0.244], ["H", "2a", 0.2616, 0.2424, 0.5069], ["H", "2a", 0.2699, 0.9478, 0.7706], ["H", "2a", 0.2697, 0.0297, 0.6026], ["H", "2a", 0.3509, 0.6792, 0.0768], ["H", "2a", 0.3793, 0.3065, 0.9154], ["H", "2a", 0.461, 0.4535, 0.7829], ["P", "2a", 0.2184, 0.7215, 0.9142], ["P", "2a", 0.2526, 0.2747, 0.9994], ["P", "2a", 0.4554, 0.9737, 0.3429], ["O", "2a", 0.0408, 0.6375, 0.8779], ["O", "2a", 0.084, 0.3686, 0.923], ["O", "2a", 0.1368, 0.5188, 0.2088], ["O", "2a", 0.1538, 0.1837, 0.493], ["O", "2a", 0.1592, 0.7539, 0.4258], ["O", "2a", 0.1845, 0.8721, 0.9267], ["O", "2a", 0.2039, 0.1276, 0.9547], ["O", "2a", 0.2409, 0.9744, 0.2504], ["O", "2a", 0.3049, 0.6975, 0.7741], ["O", "2a", 0.3244, 0.9509, 0.6773], ["O", "2a", 0.3531, 0.3025, 0.1973], ["O", "2a", 0.4683, 0.6044, 0.5603], ["O", "2a", 0.4885, 0.353, 0.5311]], "relaxed_in": "r²SCAN", "before_relaxation": {"source": "a calculated one from the Materials Project", "space_group": "P2_1", "cell": {"a": 7.722, "b": 10.049, "c": 8.188, "beta": 111.75}, "sites": [["Al", "2a", 0.0639, 0, 0.0248], ["Al", "2a", 0.4127, 0.7767, 0.6317], ["H", "2a", 0.0512, 0.743, 0.4651], ["H", "2a", 0.1044, 0.1614, 0.3766], ["H", "2a", 0.1276, 0.8224, 0.335], ["H", "2a", 0.1704, 0.5828, 0.2986], ["H", "2a", 0.2338, 0.4416, 0.2387], ["H", "2a", 0.263, 0.246, 0.5106], ["H", "2a", 0.2857, 0.952, 0.7868], ["H", "2a", 0.2933, 0.0356, 0.622], ["H", "2a", 0.3502, 0.6824, 0.0819], ["H", "2a", 0.3656, 0.3025, 0.9018], ["H", "2a", 0.4601, 0.4535, 0.773], ["P", "2a", 0.2187, 0.7223, 0.9179], ["P", "2a", 0.2459, 0.2731, 0.991], ["P", "2a", 0.4558, 0.9785, 0.349], ["O", "2a", 0.0439, 0.6368, 0.8803], ["O", "2a", 0.0778, 0.3669, 0.9173], ["O", "2a", 0.1359, 0.5112, 0.2108], ["O", "2a", 0.1568, 0.1883, 0.5014], ["O", "2a", 0.1626, 0.7583, 0.4333], ["O", "2a", 0.1847, 0.872, 0.9308], ["O", "2a", 0.1963, 0.1264, 0.9489], ["O", "2a", 0.2431, 0.9812, 0.2532], ["O", "2a", 0.3037, 0.6994, 0.7782], ["O", "2a", 0.3368, 0.9535, 0.6922], ["O", "2a", 0.3516, 0.3014, 0.1878], ["O", "2a", 0.4658, 0.6099, 0.5588], ["O", "2a", 0.4895, 0.3609, 0.5209]]}}, "notes_on_the_results": {"notes": ["DFT reaches this structure both by itself and after a learned potential has taken the relaxation's first steps. No distortion of lower symmetry was looked for, except any that an order of spins or orbitals brings, so the crystal may be unstable against one.", "Through its 6 O, Al1 shares corners with 5 P. Through its 6 O, Al2 shares corners with 4 P. Through its 3 O, each P shares corners with 3 Al.", "The relaxed crystal is itself among the listed phases, one from the Materials Project, and the Materials Project or the COD lists a sample in its space group.", "No moments survive from a start with parallel spins.", "The band gap is indirect, from the zone-boundary point k = (0.5, 0, −0.5) to a point near k = (0.05, 0, 0.3). The least direct gap lies at a point near k = (0.02, 0, 0.3). Here k is in the reciprocal axes of the conventional cell."]}, "run_times": {"relaxation_and_ground_state": ["The learned potential PET-MAD, first guess at the structure, which DFT may not use (58 atoms): 37 s on 4 vCPUs (AMD EPYC).", "r²SCAN single point, 2 runs (58 atoms, 20 k-points, spin-polarised): 17 to 22 s each on 16 vCPUs (AMD EPYC).", "r²SCAN relaxation, 4 runs (58 atoms): from 24 s (12 k-points, 7 steps) to 42 s (20 k-points, 9 steps) on 16 vCPUs (AMD EPYC), summing to 2.1 min.", "r²SCAN single point with band energies, 3 runs (58 atoms, 20 k-points): from 26 s (bands at 20 k-points) to 47 s (bands at 71 k-points) on 16 vCPUs (AMD EPYC), summing to 1.7 min.", "Together these used 74 vCPU-minutes."]}}